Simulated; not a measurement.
{"formula": "K4Er3ScO8", "space_group": "R-3m", "property": "refractive index and optical absorption", "method": {"name": "r²SCAN by independent particles, moved to HSE06's gap, without excitons, local fields, phonons or spin–orbit coupling", "program": "our DFT code", "known_error": "We have no test with 4f electrons held in the core, and in our tests on 54 other crystals with direct gaps over 1.2 eV, it missed the refractive index measured below the gap by 3% on average."}, "notes": ["The 4f electrons of Er are held in the core, so every transition from or to them is missing, and the real crystal can absorb light below these onsets.", "The remaining notes are on the crystal's structure and ground state.", "Er is calculated as trivalent, with its 4f electrons held in the core, so their moment and levels are left out. Its PAW file is pslibrary's, regenerated with an added f projector that was set by agreement with VASP.", "The gap in r²SCAN is usually too narrow, but the 4f levels that are left out, above all Pr's and Tb's, can really lie inside a wide gap, and make the real one narrower still."], "structure": {"cell": {"a": 6.724, "c": 18.493}, "sites": [["K", "3a", 0, 0, 0], ["K", "9e", 0.5, 0, 0], ["Er", "9d", 0.5, 0, 0.5], ["Sc", "3b", 0, 0, 0.5], ["O", "6c", 0, 0, 0.2285], ["O", "18h", 0.1617, 0.8383, 0.5607]], "relaxed_in": "r²SCAN", "starting_structure": "a calculated one from the Alexandria database"}, "values": {"refractive_index_at_long_wavelengths": 1.81, "electronic_permittivity": 3.28, "refractive_index_at_589_nm": 1.84, "refractive_index_at_589_nm_by_polarisation": {"across c": 1.86, "along c": 1.79}, "birefringence_at_long_wavelengths": 0.071, "birefringence_at_589_nm": 0.076, "abbe_number": 43, "onset_of_direct_absorption_at_1_per_μm_eV": 5.76, "onset_above_band_gap_eV": 0.26, "onset_of_direct_absorption_at_10_per_μm_eV": 5.99, "direct_absorption_at_589_nm_per_μm": 0, "efficiency_of_an_ideal_solar_cell_0.5_μm_thick_by_direct_absorption_percent": 0.0}, "ground_state": {"method": "r²SCAN", "program": "our DFT code", "energy_above_hull_meV_per_atom": 11, "magnetic_order_without_4f_moments": "none"}, "notes_on_the_results": {"notes": ["Every transition is moved up by 1.11 eV, which makes the least direct gap 5.50 eV, as in HSE06. That is also its band gap. The calculated cell is nearly 4 copies of a smaller one, whose bands it folds together, so the least direct gap here may be an indirect gap of that smaller cell.", "The transition across r²SCAN's least direct gap, at Γ in this cell's folded zone, is weak: its Kane energy 2|p|²/m is 0.02 eV, as a mean over polarisations (0.03 across c and 0.00 along c). That is summed over the 2 transitions within about 0.03 eV of the lowest. The first transition at that point whose mean Kane energy is 1 eV or more lies 0.28 eV higher.", "Up to 12 eV, the mean ε₂, smoothed by 0.1 eV, has peaks of 3.0 at 7.3 eV, 3.2 at 9.1 eV, 4.0 at 10.1 eV and 3.9 at 11.3 eV.", "The onsets share the error of HSE06's gap. In our tests on crystals other than halides to which it gave 4 to 6 eV, HSE06 missed 14 measured band gaps by 0.4 eV on average, nearly always too narrow, and 28 edges of absorption by as much, either way."]}, "run_times": {"this_property": ["Our DFT code, HSE06 single point with band energies (16 atoms, 25 k-points, bands at 3 k-points): 66 s on 16 vCPUs (Intel Xeon).", "Our DFT code, r²SCAN single point with independent-particle optics (16 atoms, 108 k-points, 135 bands, k·p interpolation between the k-points): 40 s on 4 vCPUs (Intel Xeon).", "Our DFT code, r²SCAN single point with independent-particle optics (16 atoms, 108 k-points, 1 k-point for the optics, 49 empty bands): 14 s on 4 vCPUs (Intel Xeon).", "Together these used 21 vCPU-minutes."]}}